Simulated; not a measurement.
{"formula": "TiAuIn", "space_group": "F-43m", "property": "surface energy and band edges", "of": {"face": "(1 0 0)", "termination": "half a plane of Au, with TiIn at 1.57 Å beneath it as cut"}, "method": {"name": "r²SCAN on a slab, with HSE06 for the band edges that are marked so", "program": "dft", "known_error": "In our tests on ten faces, ionisation energies were on average 0.4 eV off in HSE06 and 0.8 in r²SCAN, and up to 1.1 and 1.7 too low (MgO), and seven faces' affinities 0.3 and 0.4 eV off on average, and up to 0.9 and 1.2; the surface energy is untested."}, "notes": ["The band edges given are the crystal's own.", "The surface stress is rough: in our test on one face of a metal, it went from 0.8 to 1.9 N/m with the mesh and the thickness.", "The cut leaves half of one plane on each side, and a face that ends in a whole plane can have very different values.", "The cut breaks 10.1 Au–In (2.72 Å), 10.1 Ti–Au (2.72 Å) and 10.1 Ti–In (3.14 Å) bonds per nm², for the two new faces together.", "The slab is bare and stoichiometric. A learned potential (PET-OMat) chose its cut and starting positions, from which r²SCAN relaxed it, with its middle held. A reconstruction may have been missed.", "The values leave out spin–orbit coupling.", "The remaining notes are on the crystal's structure and ground state.", "In an intermetallic compound, boride, carbide or silicide of a transition metal, the gap in r²SCAN can be too wide as well as too narrow."], "caution": "Some of these results are doubtful; see the notes after them.", "structure": {"cell": {"a": 6.29}, "sites": [["Ti", "4a", 0, 0, 0], ["Au", "4c", 0.25, 0.25, 0.25], ["In", "4b", 0.5, 0.5, 0.5]], "relaxed_in": "r²SCAN", "starting_structure": "a calculated one from the Alexandria database", "slab": {"atoms": 42, "thickness_A": 22.0, "surface_cell": {"a": 6.29, "b": 6.29, "gamma": 90.0}}}, "values": {"surface_energy_J_per_m2": 1.66, "ionisation_energy_eV": 4.63, "electron_affinity_eV": 4.1, "ionisation_energy_hse06_eV": 4.68, "electron_affinity_hse06_eV": 3.97, "work_function_eV": 4.28, "gap_at_face_eV": 0.0, "tensile_surface_stress_averaged_over_directions_N_per_m": 1.5, "outer_atoms_move_out_from_slab_middle_A": {"Au": -0.31}}, "ground_state": {"method": "r²SCAN", "program": "dft", "energy_above_hull_meV_per_atom": 4, "magnetic_order": "none"}, "notes_on_the_results": {"notes": ["The face has states of its own at the Fermi level. Moments or a larger reconstruction could open a gap and lower the energy.", "HSE06 was run on a mesh that is coarse for a slab with no gap, so its band edges are less sure.", "Another cut of this face gives 1.76 J/m², as the mean of its two sides.", "The remaining notes are on the crystal's structure and ground state.", "Learned potentials relaxed some other structures of this formula and put them higher, and DFT didn't calculate them, so one may still be lower."]}, "run_times": {"this_property": ["The learned potential PET-OMat, first guess at the structure, which DFT may not use (3 atoms): 7 s on 4 vCPUs (AMD EPYC).", "The learned potential PET-OMat, screening and relaxations of candidate slabs, 5 runs (at most 128 atoms): from 23 s (1 face) to 2.9 min (7 faces) on 16 vCPUs (AMD EPYC), summing to 5.8 min.", "r²SCAN single point, 11 runs: from 20 s (3 atoms, 490 k-points) to 2.7 min (6 atoms, 1,911 k-points) on 4 vCPUs (Intel Xeon), summing to 14 min.", "r²SCAN single point, 15 runs (cell with vacuum): from 24 s (18 atoms, 169 k-points) to 6.1 min (33 atoms, 104 k-points) on 16 vCPUs, summing to 26 min.", "r²SCAN relaxation in a fixed cell, 12 runs (cell with vacuum): from 27 s (30 atoms, 54 k-points, 4 steps) to 2.2 min (24 atoms, 45 k-points, 5 steps) on 16 vCPUs, summing to 14 min.", "HSE06 single point with band energies (3 atoms, 6×6×6 k-mesh, bands at 2 k-points): 12 s on 16 vCPUs (AMD EPYC).", "r²SCAN single point with band energies, 2 runs (3 atoms, bands at 1 k-point): 5 s (6×6×6 k-mesh) and 8 s (7×7×7 k-mesh) on 4 vCPUs (Intel Xeon).", "HSE06 single point, 4 runs (cell with vacuum): from 2.5 min (21 atoms, 20 k-points) to 6.2 min (30 atoms, 16 k-points) on 16 vCPUs (Intel Xeon), summing to 17 min.", "Together these used 18 vCPU-hours.", "These runs were for 5 cuts of its faces together."]}}